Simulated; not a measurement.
{"formula": "Hf4Ni2S", "space_group": "C2/m", "property": "orbital make-up of the electronic states", "method": {"name": "r²SCAN, with Löwdin's projections of the states", "program": "our DFT code", "known_error": "In our tests on 61 crystals, our DFT code and VASP agreed within 0.05 eV on a centre and 1 point on a share nine times in ten, but another choice of orbitals often changes a share by 10 to 60% of itself, and typically moves a centre by 0.1 eV, or by 0.3 for an early metal's d and 0.7 for a metal's p."}, "notes": ["Our DFT code projects the states on free atoms' orbitals, made orthogonal by Löwdin's method, and our own script averages over energy, so counts and shares are approximate.", "A shell's centre is the mean energy of the middle 80% of its filled states, over all its element's atoms, and its marks are the means around their 10% and 90% points. Its count includes its share of the bonds, so a formally empty shell has one too.", "Energies are from the Fermi level, and states are counted down to −12 eV, or −17 for Hf 5d and S 3p. A shell may have gaps between its marks, so its centre is a mean and needn't be a level. Weight in a distant band can pull a mark far out, and the centre too.", "Densities of states are of both spins, and are converged to about 5%, except beside narrow peaks and in dips. Those at the Fermi level are averaged over about 0.1 eV, so beside a steep edge they take in its tail.", "The rest of the states lies in shells that aren't named, such as most elements' outer s, or in no orbital, as between the atoms. Most metals' empty p shells aren't projected on, so their neighbours' counts and shares take in part of that weight.", "These states are calculated without spin–orbit coupling, which would split Hf 5d."], "values": {"filled_shells": {"Hf 5d": {"electrons_per_atom": 3.1, "centre_eV": -2.35, "lower_mark_eV": -6.0, "upper_mark_eV": -0.4}, "Ni 3d": {"electrons_per_atom": 8.8, "centre_eV": -2.47, "lower_mark_eV": -3.3, "upper_mark_eV": -1.3}, "S 3p": {"electrons_per_atom": 4.4, "centre_eV": -6.17, "lower_mark_eV": -7.4, "upper_mark_eV": -3.3}}, "states_at_the_fermi_level_per_eV_per_atom": 0.57, "mean_states_per_eV_per_atom_in_ranges_from_the_fermi_level": {"−1.5 to 0 eV": 0.76, "−0.3 to 0 eV": 0.55, "0 to 0.3 eV": 0.54, "0 to 1.5 eV": 0.71}, "shares_at_the_fermi_level_percent": {"Hf 5d": 67, "Ni 3d": 16, "S 3p": 2, "the rest": 16}, "states_at_the_fermi_level_per_eV_per_atom_of_its_element": {"Hf 5d": 0.66, "Ni 3d": 0.32, "S 3p": 0.061}}, "structure": {"cell": {"a": 11.384, "b": 3.421, "c": 7.753, "beta": 125.25}, "sites": [["Hf", "4i", 0.0934, 0, 0.3885], ["Hf", "4i", 0.3123, 0, 0.9019], ["Ni", "4i", 0.3834, 0, 0.3275], ["S", "2a", 0, 0, 0]], "relaxed_in": "r²SCAN", "starting_structure": "a calculated one from the Alexandria database"}, "ground_state": {"method": "r²SCAN", "program": "our DFT code", "energy_above_hull_meV_per_atom": 66, "magnetic_order": "none"}, "notes_on_the_results": {"notes": ["Within 1.5 eV of the Fermi level the density of states, per eV and atom and averaged over about 0.1 eV, is highest (0.97) at −0.60 eV. Within 1.5 eV of the Fermi level it is lowest (0.43) at the upper end of that range."]}, "run_times": {"this_property": ["Our DFT code, r²SCAN single point with density of states (7 atoms, 11×11×11 k-mesh, 21×21×21 k-mesh for the density of states): 4.0 min on 16 vCPUs (Intel Xeon)."]}}